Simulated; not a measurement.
{"formula": "ThHg2", "space_group": "P6_3/mmc", "property": "phonon-limited electrical resistivity", "method": {"name": "An attempt at harmonic phonons and their coupling to the electrons by linear response in r²SCAN, without spin–orbit coupling, and then at the Boltzmann equation, whose result our own script scales to the converged plasma energy", "program": "dft"}, "notes": ["The DFT code relaxed the crystal again in r²SCAN, where its volume is the same. Linear response gave its harmonic phonons and their coupling to the electrons, on a mesh that stands for a supercell 15 Å wide. The electrons' smearing of 0.4 eV, with which the phonons were calculated, can hide a weak charge-density wave. For the sums over the Fermi surface, the phonons and their coupling were interpolated onto a much denser mesh.", "Spin–orbit coupling is left out, which may matter with Th and Hg."], "caution": "Some of these results are doubtful; see the notes after them.", "values": {"resistivity_300K_microohm_cm": null}, "structure": {"cell": {"a": 4.859, "c": 7.588}, "sites": [["Th", "2b", 0, 0, 0.25], ["Hg", "4f", "1/3", "2/3", 0.044]], "relaxed_in": "r²SCAN", "starting_structure": "a measured one from the Crystallography Open Database"}, "ground_state": {"method": "r²SCAN", "program": "dft", "energy_above_hull_meV_per_atom": 0, "magnetic_order": "none"}, "notes_on_the_results": {"notes": ["No value is given. Its Fermi surface has features that are too fine for the mesh. There were 3 runs, in which the phonons' mesh, the k-points and the Fermi surface's mesh stood for supercells of the following widths. At 15, 29 and 87 Å, the Fermi surface wasn't well resolved, and λ was 0.26. At 15, 29 and 117 Å, the same happened. At 15, 29 and 175 Å, the same happened. No larger mesh was tried, by our limits on a calculation's memory and time.", "The run's numbers follow all the same. They may be far off.", "By the Boltzmann equation, phonons give a perfect crystal 57.6 μΩ cm at 300 K, as the inverse of its mean conductivity. It is 47.6 in the plane of a and b, and 99.3 along c.", "Carriers, in r²SCAN: a plasma energy of 1.73 eV, 0.34 states per eV per atom at the Fermi level, and a root mean square speed of 0.29 × 10⁶ m/s. The plasma energy is a root mean square over directions. It is 1.87 in the plane of a and b, and 1.39 along c.", "Scattering: λ = 0.26, and λ_tr = 0.28 with each collision counted by how much it turns the current. Half of λ_tr comes from phonons under 8.3 meV. The lifetime, by Drude's formula, is 28.5 fs.", "In μΩ cm, the resistivity is 1207 λ_tr over the square of the plasma energy in eV, times 0.99 for how fully 300 K excites the phonons, and times 0.52 for the rest: the current favours the states that scatter least, and the bands change within kT of the Fermi level. With only the temperature and the phonons' excitation changed, as in Ziman's formula, it rises by 0.340% per K at 300 K, and falls to 12.9 μΩ cm at 77 K, where that formula errs high. Half of the resistivity at 77 K comes from phonons under 7.8 meV.", "The mean free path, weighted by the current, is 29.7 nm. A square wire 8 nm wide along the best of three directions at right angles would have 136 μΩ cm, if its walls scatter every electron diffusely. Wires in other directions may differ: in our two tests on cubic metals, they gave up to 7% more in NiAl, and about twice as much in ReO₃.", "By Drude's formula, the resistivity is scaled from the plasma energy on the Fermi surface's mesh to the converged one. The mean free path isn't scaled, and its change with the mesh isn't given. With an eighth of the points on the mesh for the Fermi surface, the resistivity comes out 1% higher, and the wire's differs by under 1%. The density of states on the mesh for the Fermi surface is 13% above the converged one, so λ is probably about as much too high. The figure that is given for the states at the Fermi level is the converged one, and not the mesh's. These numbers are from the run at 15, 29 and 175 Å. At q = (0.5, 0, 0) and q = (0.5, 0, 0.5) in the reciprocal axes of the cell that is given, where a distortion would double the primitive cell, the phonons are merely interpolated, so an instability there could be missed.", "The remaining notes are on the crystal's structure and ground state.", "Only estimates put some other structures of this formula higher, so one may still be lower. They rest on stored DFT results in the DFT code's r²SCAN."], "on_the_method": {"known_error": "In our tests it gave 0.35 to 1.6 times the measured resistivities of 37 compounds, and typically 0.85 times. Those runs had passed the checks that this one failed."}}, "run_times": {"this_property": ["r²SCAN single point, 2 runs (6 atoms): 11 s (75 k-points) and 16 s (700 k-points) on 4 vCPUs (Intel Xeon).", "r²SCAN relaxation (6 atoms, 320 k-points, 2 steps): 14 s on 4 vCPUs (Intel Xeon).", "r²SCAN DFPT electron–phonon coupling with its ground state, Boltzmann resistivity and Eliashberg equations (6 atoms, 144 k-points, 18-point q-mesh, 3,888-point fine k- and q-mesh): 33 min on 16 vCPUs (Intel Xeon).", "r²SCAN DFPT electron–phonon coupling with its ground state, Boltzmann resistivity and Eliashberg equations, 2 runs (6 atoms, 144 k-points, 18-point q-mesh): 11 min (9,216-point fine k- and q-mesh) and 12 min (31,104-point fine k- and q-mesh) on 60 vCPUs (Intel Xeon).", "Together these used 32 vCPU-hours."]}}